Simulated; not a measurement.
{"formula": "FeCr(PO4)2", "space_group": "R3", "property": "magnetic ground state among collinear orders", "method": {"name": "r²SCAN+U (U = 2.5 eV on Fe and 1 eV on Cr)", "program": "dft", "known_error": "On oxides and halides with a U in our tests, it told rightly whether a magnet has a net moment or is an antiferromagnet in 158 of 184, missed measured ordered moments by 0.3 μB on average, and gave an order to 10 of 11 that really have none. Its competing phases and elements may have used any of our builds. Put on one zero, their energies agreed within 0.13 meV per atom in nine of ten, but about one magnetic run in fifty ended in another state."}, "notes": ["The moments are spins alone, and a site's is that within a sphere whose radius is about 0.4 of its atom's shortest bond.", "A label such as Fe1 counts that element's sites, in the structure's order.", "In our tests on oxides, the gap in r²SCAN with a U missed measured ones by 0.5 eV on average, and was about as often too wide as too narrow."], "caution": "Some of these results are doubtful; see the notes after them.", "values": {"magnetic_order": "ferrimagnetic", "kind_of_order_is_decided_in_this_method": true, "net_moment_μB_per_formula_unit": 0.67, "magnetisation_T": 0.055, "site_moments_μB": {"Fe1": -3.97, "Fe2": 3.98, "Fe3": 3.96, "Cr1": -2.51, "Cr2": -2.36, "Cr3": 2.51, "O2": 0.05, "O3": 0.09, "O5": 0.09, "O6": -0.08, "O7": -0.05, "O8": 0.05}, "list_of_orders": [{"order": "the ground state's order (spins opposed in all of the Cr2–Cr3 pairs at 2.86 Å, all of the Cr1–Fe2 pairs at 2.93 Å, all of the Cr1–Fe3 pairs at 2.95 Å, all of the Fe1–Fe2 pairs at 4.15 Å, all of the Cr2–Fe3 pairs at 4.23 Å and none of the Cr3–Fe2 pairs at 4.94 Å)", "energy_meV_per_magnetic_atom": -16.2}, {"order": "spins opposed in all of the Cr2–Cr3 pairs at 2.86 Å, none of the Cr1–Fe2 pairs at 2.93 Å, none of the Cr1–Fe3 pairs at 2.95 Å, all of the Fe1–Fe2 pairs at 4.15 Å, all of the Cr2–Fe3 pairs at 4.23 Å and none of the Cr3–Fe2 pairs at 4.94 Å", "energy_meV_per_magnetic_atom": -14.9}, {"order": "spins opposed in all of the Cr2–Cr3 pairs at 2.86 Å, all of the Cr1–Fe2 pairs at 2.93 Å, all of the Cr1–Fe3 pairs at 2.95 Å, all of the Fe1–Fe2 pairs at 4.15 Å, all of the Cr2–Fe3 pairs at 4.23 Å and 2/3 of the Cr3–Fe2 pairs at 4.94 Å", "energy_meV_per_magnetic_atom": -14.6}, {"order": "Cr opposed to Fe (spins opposed in none of the Cr2–Cr3 pairs at 2.86 Å, all of the Cr1–Fe2 pairs at 2.93 Å, all of the Cr1–Fe3 pairs at 2.95 Å, none of the Fe1–Fe2 pairs at 4.15 Å, all of the Cr2–Fe3 pairs at 4.23 Å and all of the Cr3–Fe2 pairs at 4.94 Å)", "energy_meV_per_magnetic_atom": -7.0}, {"order": "parallel spins", "energy_meV_per_magnetic_atom": 0}]}, "structure": {"cell": {"a": 8.532, "c": 19.987}, "sites": [["Fe", "3a", 0, 0, 0], ["Fe", "3a", 0, 0, 0.2078], ["Fe", "3a", 0, 0, 0.5005], ["Cr", "3a", 0, 0, 0.3537], ["Cr", "3a", 0, 0, 0.7126], ["Cr", "3a", 0, 0, 0.8549], ["P", "9b", 0.0002, 0.7003, 0.1035], ["P", "9b", 0.0365, 0.3692, 0.2712], ["O", "9b", 0.0102, 0.2021, 0.6663], ["O", "9b", 0.0077, 0.1752, 0.283], ["O", "9b", 0.0097, 0.8038, 0.166], ["O", "9b", 0.0064, 0.8332, 0.7822], ["O", "9b", 0.14, 0.4591, 0.2081], ["O", "9b", 0.1397, 0.6802, 0.7081], ["O", "9b", 0.1668, 0.4897, 0.5922], ["O", "9b", 0.1663, 0.6745, 0.0915]], "relaxed_in": "r²SCAN+U (U = 2.5 eV on Fe and 1 eV on Cr)", "starting_structure": "a calculated one from the Materials Project"}, "ground_state": {"method": "r²SCAN+U", "program": "dft", "energy_above_hull_meV_per_atom": 44}, "notes_on_the_results": {"notes": ["By their coarse meshes of k-points, the list's energies can be several meV off.", "Spins are opposed in all of the Cr2–Cr3 pairs at 2.85 Å and in all of the Cr3–Fe1 pairs at 2.90 Å.", "This is the lowest state found from 48 collinear starts. The list's distances and energies, per Fe or Cr atom, are from rougher runs with fewer k-points, on the structure relaxed from parallel spins. With the two compared states relaxed and with the full k-points, this state lies 16.8 meV per Fe or Cr atom below parallel spins. The list leaves out further states, from −14.6 up."]}}